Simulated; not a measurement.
{"host": "amorphous Ta₅₀Si₂₀N₃₀", "what": "The cells of an amorphous conductor, as hosts for diffusing guests.", "lab_check": "Only four hosts' densities were compared with measured ones, and with no pass mark. The main method's was 3% under that of Ta–Si–N (from Pokela et al.'s atomic density, 1991), 7% over that of Ni–P (Ogi et al., 2002), 0.2% under that of CuZr (as quoted in arXiv:2508.11989), and 3% under that of Pd₄Si (as quoted by Rodríguez et al., 2022).", "method": "Plane-wave PAW r²SCAN, with a Gaussian smearing of 0.1 eV. The lattices and values are on a shifted 2×2×2 mesh, and the atoms were last relaxed at the one k-point (¼, ¼, ¼). PBEsol's and RPBE's densities only scale those cells to the same pressure. The states at the Fermi level are a mean over 0.5 eV, of both spins. Neighbours lie within 0.45 Å of the sum of the two covalent radii.", "cells": "3 periodic cells with no surface, chosen from four or five for a low energy and no strong Bragg peak, though so small a cell can be partly ordered or demixed. Learned potentials quenched them from the melt (NEP89, under 1 GPa, at about 9, 30 and 100 K/ps), with springs to keep hot anions from pairing. The learned PET-MAD-S 1.6 annealed each briefly and kept whichever of 750 or more local disturbances, swaps of unlike atoms among them, lowered it, and r²SCAN relaxed it to about zero stress. Such a glass can still settle further, and a deposited film can be more porous, less pure or crystalline.", "atoms_in_a_cell": {"N": 33, "Si": 22, "Ta": 55}, "in_r²SCAN_without_spin": {"density_g_cm3": 12.28, "one_cell's_rough_bulk_modulus_GPa": 220, "states_at_the_Fermi_level_per_eV_and_atom": 0.37, "mean_Bader_charges_e": {"N": -1.72, "Si": -0.85, "Ta": 1.37}}, "density_g_cm3": {"r²SCAN": 12.28, "PBEsol": 12.44, "RPBE": 11.92}, "neighbours_in_r²SCAN": {"Si around N": {"count": 0.08, "mean_Å": 1.83}, "Ta around N": {"count": 4.9, "mean_Å": 2.17}, "N around Si": {"count": 0.12, "mean_Å": 1.83}, "Si around Si": {"count": 1.15, "mean_Å": 2.49}, "Ta around Si": {"count": 6.89, "mean_Å": 2.73}, "N around Ta": {"count": 2.94, "mean_Å": 2.17}, "Si around Ta": {"count": 2.76, "mean_Å": 2.73}, "Ta around Ta": {"count": 9.15, "mean_Å": 3.19}}, "cells_in_r²SCAN_Å": [{"lattice": [[11.228, -0.312, 0.063], [-0.315, 11.639, 0.063], [0.064, 0.063, 11.388]], "atoms": "N 10.54 0.65 5.18; N 9.11 7.05 9.97; N 6.99 3.95 3.06; N 6.62 7.84 7.74; N 8.84 6.07 7.38; N 7.17 9.45 1.48; N 4.58 3.24 6.14; N 5.27 5.86 8.91; N 11.06 6.79 5.66; N 8.25 9.61 9.31; N 10.60 3.90 8.16; N 6.64 6.92 10.89; N 8.60 -0.15 3.21; N 0.35 3.60 10.81; N 5.75 1.13 2.93; N 8.78 6.43 4.34; N 6.98 0.44 9.69; N 9.86 8.83 7.25; N 1.16 6.57 8.06; N 9.09 0.04 7.39; N 4.18 3.62 3.55; N 9.92 9.19 11.41; N 2.03 4.32 7.10; N 5.80 9.43 10.63; N 10.09 3.66 5.70; N 3.01 0.85 3.32; N 9.52 2.75 3.22; N 0.34 6.27 10.71; N 4.66 -0.02 10.82; N 0.27 0.01 1.30; N 0.49 2.68 2.06; N 3.05 1.07 6.05; N 9.76 5.50 1.55; Si 1.39 10.25 8.81; Si 3.21 8.82 8.29; Si 7.63 3.11 0.38; Si 0.28 0.77 9.27; Si 2.19 6.58 4.26; Si 10.85 8.67 3.00; Si 7.20 2.25 5.46; Si 1.41 5.26 2.25; Si 3.42 2.67 0.27; Si 0.85 10.02 4.91; Si 5.60 7.01 3.76; Si 7.06 9.15 4.85; Si 7.45 3.72 9.48; Si 3.46 6.87 0.11; Si 3.90 9.66 2.58; Si 1.67 1.19 7.38; Si 9.03 1.07 0.47; Si 4.48 6.24 6.06; Si 6.56 5.46 2.07; Si 3.06 8.77 4.70; Si 3.68 3.41 9.41; Si 5.58 11.33 6.28; Ta 8.63 4.39 4.26; Ta 4.54 1.67 4.63; Ta 5.76 4.37 4.79; Ta 1.44 10.93 2.56; Ta 4.28 0.45 1.53; Ta 6.35 11.05 0.16; Ta 1.90 7.93 1.94; Ta 10.56 7.26 0.65; Ta 0.65 8.32 7.13; Ta 0.98 1.76 0.26; Ta 8.57 0.07 5.27; Ta 7.96 7.76 2.81; Ta 7.26 6.63 5.91; Ta 9.65 8.21 5.31; Ta 2.48 2.74 2.63; Ta 5.07 8.66 6.58; Ta 5.60 4.18 7.79; Ta 5.41 5.10 10.94; Ta 0.11 3.68 3.97; Ta 10.74 6.18 3.46; Ta 5.59 1.98 10.31; Ta 7.88 8.62 11.03; Ta 5.41 3.03 1.87; Ta 2.92 0.78 9.76; Ta 6.31 10.77 2.97; Ta 7.75 9.63 7.30; Ta 10.51 0.83 2.93; Ta 1.40 1.00 4.84; Ta 5.10 7.83 9.56; Ta 10.40 1.88 7.00; Ta 5.45 8.07 1.27; Ta 1.60 7.75 9.98; Ta 2.91 4.32 5.30; Ta 8.49 4.07 7.04; Ta 9.08 -0.08 9.53; Ta 7.41 6.31 8.81; Ta 1.88 4.95 11.15; Ta 7.46 1.41 7.91; Ta 10.49 5.83 9.04; Ta 1.24 3.31 8.74; Ta 3.13 5.74 8.37; Ta 9.80 2.79 9.87; Ta 2.79 10.63 6.63; Ta 4.43 1.59 7.48; Ta 10.25 8.87 9.32; Ta 10.70 10.78 6.91; Ta 8.29 5.65 0.13; Ta 5.05 10.86 8.93; Ta 3.43 9.70 11.33; Ta 0.63 10.44 11.21; Ta 7.79 1.82 2.64; Ta 3.99 5.54 2.36; Ta 0.33 5.30 6.34; Ta 10.17 3.53 1.30; Ta 9.22 10.20 1.70"}, {"lattice": [[11.146, -0.119, 0.024], [-0.118, 11.445, 0.026], [0.025, 0.028, 11.687]], "atoms": "N 2.14 8.49 10.03; N 1.70 6.68 0.49; N 6.41 -0.05 6.40; N 8.85 10.55 8.61; N 2.62 9.46 4.84; N 10.14 4.01 10.19; N 5.42 7.34 2.53; N 2.36 5.05 5.46; N 2.37 2.82 8.57; N 2.27 11.40 2.94; N 0.46 0.68 8.70; N 1.79 5.41 9.53; N 4.80 11.32 4.02; N 9.95 5.33 0.96; N 4.52 1.04 7.89; N 2.66 1.40 5.68; N 5.00 7.82 11.48; N 0.13 9.29 8.14; N 5.27 9.94 9.77; N 10.87 7.01 10.25; N 0.94 7.43 6.33; N 2.20 7.29 3.15; N 2.58 9.32 1.08; N 9.18 3.57 3.00; N 7.17 9.24 2.07; N 2.89 11.42 10.42; N -0.00 9.94 5.58; N 7.54 1.07 9.96; N 7.73 10.19 4.66; N 4.46 2.63 10.46; N 6.45 3.31 8.90; N 8.11 8.79 11.04; N 2.74 10.50 8.06; Si 7.13 3.74 0.58; Si -0.11 11.02 0.26; Si 3.68 4.89 0.82; Si 3.96 0.79 2.86; Si 10.83 3.92 6.97; Si 4.64 5.71 8.17; Si 7.55 6.03 10.26; Si 0.68 2.05 11.55; Si 4.28 3.04 3.47; Si 9.16 5.74 6.51; Si 9.02 0.81 2.47; Si 6.70 3.04 5.75; Si 7.02 5.51 4.75; Si 4.95 6.87 4.15; Si 10.49 8.77 2.09; Si 9.72 7.42 3.95; Si 10.58 1.32 4.97; Si 11.07 3.89 3.23; Si 9.24 2.14 7.37; Si 3.76 7.92 7.74; Si 5.11 11.23 0.92; Si 7.93 7.38 8.05; Ta 6.69 7.64 0.94; Ta 7.66 9.77 6.89; Ta 1.72 9.42 6.76; Ta 1.56 3.04 4.94; Ta 8.30 3.09 9.89; Ta 0.50 1.04 2.50; Ta 4.93 0.64 10.20; Ta 2.11 4.67 7.51; Ta 5.51 4.54 10.40; Ta 1.41 11.37 4.89; Ta 7.03 4.84 7.60; Ta 0.21 2.78 9.05; Ta 2.45 0.15 0.69; Ta 7.42 1.12 0.36; Ta 5.67 7.86 9.48; Ta 1.88 3.29 1.72; Ta 4.64 9.56 5.05; Ta 4.90 10.40 7.73; Ta 9.17 3.61 5.08; Ta 9.67 8.76 9.44; Ta 9.84 0.53 10.01; Ta 9.70 3.10 1.02; Ta 4.78 2.44 0.87; Ta 9.78 10.18 4.13; Ta 3.70 9.45 11.02; Ta 9.74 5.73 9.01; Ta 2.83 7.24 5.41; Ta 0.19 5.85 5.15; Ta 8.07 0.75 5.37; Ta 2.65 3.67 10.47; Ta 10.18 8.11 6.53; Ta 7.23 2.74 3.06; Ta 3.26 6.68 10.47; Ta 0.42 5.27 11.23; Ta 3.61 7.43 1.40; Ta 1.75 9.24 2.87; Ta 0.80 8.48 11.67; Ta 0.38 6.40 2.24; Ta 7.23 8.32 3.96; Ta 5.72 5.09 2.39; Ta 8.66 10.05 0.89; Ta 2.33 0.97 7.62; Ta 7.28 10.39 9.95; Ta 1.27 10.43 9.63; Ta 4.49 3.10 8.17; Ta 1.19 7.27 8.54; Ta 4.85 1.26 5.65; Ta 9.37 7.17 0.14; Ta 4.56 4.63 5.66; Ta 5.91 7.29 6.44; Ta 10.34 11.06 7.14; Ta 8.52 5.52 2.53; Ta 6.60 11.01 2.99; Ta 2.80 5.29 3.41; Ta 6.77 1.37 8.00"}, {"lattice": [[11.162, -0.098, -0.174], [-0.097, 11.537, -0.122], [-0.173, -0.12, 11.623]], "atoms": "N 2.93 3.54 2.92; N 3.56 6.97 4.41; N 2.12 5.27 10.81; N 8.83 3.06 6.97; N 3.54 9.84 10.42; N 6.83 5.22 0.39; N 5.68 6.43 2.67; N 7.47 2.82 10.52; N 9.63 4.22 9.17; N 8.51 0.45 7.58; N 3.79 3.04 8.12; N 2.22 0.97 1.82; N 4.83 7.90 9.21; N 5.48 7.93 0.34; N 9.64 0.80 10.02; N 4.21 4.13 0.68; N 2.97 6.75 1.24; N 9.30 10.15 3.68; N 0.04 10.53 6.00; N 0.20 9.69 8.72; N 5.65 0.78 7.65; N 2.28 11.09 8.19; N 9.27 1.10 5.19; N 4.96 4.46 4.47; N 1.36 3.40 9.15; N 0.43 0.43 3.65; N 8.38 7.71 2.12; N 5.75 1.77 5.01; N 0.17 1.35 7.97; N 5.79 2.16 2.35; N 0.68 11.26 10.88; N 2.29 9.49 4.12; N 9.16 0.13 1.06; Si 6.77 8.95 5.96; Si 5.19 0.88 3.51; Si 6.63 10.50 3.81; Si 0.39 2.89 0.93; Si 8.74 8.86 8.36; Si 2.81 1.47 5.46; Si 0.95 6.67 8.30; Si 4.66 5.84 7.08; Si 0.10 7.43 4.60; Si 9.78 6.58 11.18; Si 9.79 4.67 0.98; Si 4.63 10.47 1.93; Si 0.95 9.22 1.36; Si 8.31 6.99 6.54; Si 8.10 8.02 10.52; Si 6.35 0.22 10.64; Si 5.50 4.98 9.26; Si 0.93 3.65 5.56; Si 8.29 5.44 4.74; Si 4.28 1.42 10.87; Si 0.31 5.14 3.57; Si 8.54 3.15 2.33; Ta 5.81 6.50 4.72; Ta 0.16 4.45 10.64; Ta 4.28 9.03 4.32; Ta 2.11 9.17 8.95; Ta 9.07 9.63 1.69; Ta 0.46 1.59 10.22; Ta 6.70 7.16 8.49; Ta 5.03 6.03 0.93; Ta 2.28 1.53 7.99; Ta 9.16 2.04 0.13; Ta 6.98 0.36 1.61; Ta 6.28 3.15 0.52; Ta 4.24 11.20 8.90; Ta 6.91 10.67 8.02; Ta 4.61 8.70 7.31; Ta 10.84 3.37 7.66; Ta 6.62 3.47 4.04; Ta 10.73 9.17 10.48; Ta 9.52 3.15 4.93; Ta 4.72 3.23 6.26; Ta 5.78 2.41 9.00; Ta 4.97 11.39 5.79; Ta 2.22 4.81 1.39; Ta 5.70 9.18 10.45; Ta 7.68 5.74 2.27; Ta 8.65 8.11 4.25; Ta 10.09 11.17 8.25; Ta 2.44 7.35 6.21; Ta 2.69 11.43 3.38; Ta 2.73 11.38 -0.01; Ta 8.48 10.64 10.65; Ta 7.28 4.52 7.05; Ta 3.01 4.88 4.45; Ta 2.11 7.53 2.97; Ta 10.57 5.70 6.05; Ta 2.34 10.41 6.23; Ta 0.25 0.17 1.42; Ta 0.25 1.03 5.80; Ta 7.35 1.67 6.40; Ta 6.33 8.45 2.23; Ta 7.88 4.86 10.31; Ta 3.48 8.64 0.42; Ta 3.81 2.25 1.61; Ta 3.27 3.70 10.14; Ta 3.37 6.50 9.33; Ta 9.46 0.82 3.16; Ta 10.47 7.04 1.96; Ta 9.64 6.33 8.67; Ta 0.18 9.85 3.79; Ta 10.86 8.60 6.77; Ta 1.20 2.44 3.31; Ta 8.61 2.24 8.89; Ta 8.78 10.67 5.69; Ta 1.17 6.99 11.32; Ta 2.38 4.58 7.44"}], "run_times": ["r²SCAN relaxations of a host's cell, and its pressures in PBEsol and RPBE, in the DFT code (110 atoms): 764 s on 16 vCPUs (AMD EPYC).", "r²SCAN relaxations of a host's cell, and its pressures in PBEsol and RPBE, in the DFT code, 3 runs (110 atoms): 57 to 63 s each on one H200.", "a search for open vacancies on the learned potential PET-MAD-S 1.6, 3 runs (110 atoms): 1,914 to 2,319 s each on 8 vCPUs (AMD EPYC).", "a search for paths on the learned potential PET-MAD-S 1.6, 3 runs (109 atoms): 2,127 to 2,736 s each on 4 vCPUs (AMD EPYC).", "r²SCAN relaxations and elastic bands in the DFT code, for a hop into a vacancy, 12 runs (109 atoms): 32 to 91 s each on one H200.", "searches for lower electronic states, and single points in r²SCAN, PBEsol and RPBE, in the DFT code, 3 runs (110 atoms): 40 to 50 s each on one H200.", "r²SCAN relaxations at two volumes in the DFT code (110 atoms): 15 s on one H100."]}